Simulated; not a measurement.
{"formula": "NaFeInF6", "space_group": "P4_2nm", "property": "orbital make-up of the electronic states", "method": {"name": "r²SCAN+U (U = 2.5 eV on Fe), with Löwdin's projections of the states", "program": "our DFT code", "known_error": "In our tests on eleven compounds of Cr to Ni, VASP's U, which acts on other orbitals than our DFT code's, gave the d states 1 to 9 points more of the valence edge, in one made the lowest empty state another band's, and moved the d states' centre up by up to 0.4 eV and the anion's p down by up to 0.6 in the five where those were compared, while another choice of orbitals often changes a share by 10 to 60% of itself."}, "notes": ["Our DFT code projects the states on free atoms' orbitals, made orthogonal by Löwdin's method, and our own script averages over energy, so counts and shares are approximate.", "A shell's centre is the mean energy of the middle 80% of its filled states, over all its element's atoms, and its marks are the means around their 10% and 90% points. Its count includes its share of the bonds, so a formally empty shell has one too.", "What a shell has below the lowest energy that is counted, as in the 2s bands of N, O and F, is left out, so its count can be short.", "Energies are from the valence-band top, and states are counted down to −12 eV, or −17 for In 5s. A shell may have gaps between its marks, so its centre is a mean and needn't be a level. Weight in a distant band can pull a mark far out, and the centre too.", "The U lowers the filled states of the shell that it acts on and raises the empty ones, so these figures depend on its size.", "The shares of the highest filled and the lowest empty state are means over any states that are degenerate with them. Those within 0.3 eV can differ, since a flatter band nearby can outweigh that state.", "These states are calculated without spin–orbit coupling, which would split In 5p.", "The remaining notes are on the crystal's structure and ground state.", "In our tests on five chlorides and bromides, the gap in r²SCAN with a U was up to 1.5 eV too narrow. We have tested no fluoride, whose gap may be several eV too narrow.", "r²SCAN+U can choose the wrong magnetic order, or give one to a crystal that really has none."], "caution": "Some of these results are doubtful; see the notes after them.", "values": {"filled_shells": {"Fe 3d": {"electrons_per_atom": 6.1, "centre_eV": -3.26, "lower_mark_eV": -6.3, "upper_mark_eV": -0.3}, "In 5s": {"electrons_per_atom": 0.4, "centre_eV": -7.65, "lower_mark_eV": -7.9, "upper_mark_eV": -5.9}, "In 5p": {"electrons_per_atom": 0.5, "centre_eV": -6.0, "lower_mark_eV": -6.8, "upper_mark_eV": -4.6}, "F 2p": {"electrons_per_atom": 5.7, "centre_eV": -4.98, "lower_mark_eV": -6.6, "upper_mark_eV": -3.9}}, "shares_within_0.3_eV_of_the_valence_band_top_percent": {"Fe 3d": 94, "F 2p": 5, "the rest": 1}, "shares_within_0.3_eV_of_the_conduction_band_bottom_percent": {"In 5s": 33, "F 2p": 9, "In 5p": 1, "the rest": 56}, "shares_of_the_highest_filled_state_percent": {"Fe 3d": 94, "F 2p": 5, "the rest": 1}, "shares_of_the_lowest_empty_state_percent": {"In 5s": 32, "F 2p": 7, "the rest": 61}}, "structure": {"cell": {"a": 4.914, "c": 9.995}, "sites": [["Na", "2a", 0, 0, 0], ["Fe", "2a", 0, 0, 0.3334], ["In", "2a", 0, 0, 0.6665], ["F", "4c", 0.1845, 0.1845, 0.5012], ["F", "4c", 0.2027, 0.2027, 0.1758], ["F", "4c", 0.2075, 0.2075, 0.8201]], "relaxed_in": "r²SCAN+U (U = 2.5 eV on Fe)", "starting_structure": "a guess, made by putting other elements into another crystal's structure, and relaxing or resizing it with learned potentials"}, "ground_state": {"method": "r²SCAN+U", "program": "our DFT code", "energy_above_hull_meV_per_atom": 1, "magnetic_order": "antiferromagnetic", "kind_of_order_is_decided_in_this_method": false}, "notes_on_the_results": {"notes": ["The rest of the states lies in shells that aren't named, such as most elements' outer s, or in no orbital, as between the atoms. At the conduction-band bottom it is so large that the named shells are a poor description. Most metals' empty p shells aren't projected on, so their neighbours' counts and shares take in part of that weight.", "The remaining notes are on the crystal's structure and ground state.", "The magnetic order is undecided, since the lowest states are too close to rank with confidence.", "The gap depends on the order: in r²SCAN+U and on the same k-points, another state, with a net moment of 4.0 μB per formula unit, has a gap that is 0.12 eV narrower.", "The electrons with a U may settle in several states, and this is the lowest that a search found in this cell."]}, "run_times": {"this_property": ["Our DFT code, r²SCAN+U single point with density of states (36 atoms, 45 k-points, 396-point k-mesh for the density of states, spin-polarised): 9.6 min on 16 vCPUs (Intel Xeon)."]}}